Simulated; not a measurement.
{"formula": "LaAu2Ga", "space_group": "P6_3/mmc", "property": "Bader charges", "method": {"name": "r²SCAN, with Bader's analysis of the density", "program": "our DFT code", "known_error": "In our tests on over 100 crystals, our DFT code's and VASP's mean charges of an element differed by 0.01 e in the median, and by about 0.3 e at most, in perchlorates, where our DFT code's match a calculation with all the electrons."}, "notes": ["A Bader charge is not an oxidation state: in a salt it's usually smaller, and in an alloy it also counts how the atoms share the space.", "Our own script averages the atoms' charges, and gives any maximum of the density on a bond between two like atoms of a non-metal or metalloid to those atoms.", "Electrons between the atoms, as in an electride, count as an atom's unless the density has a maximum there.", "The values leave out spin–orbit coupling."], "values": {"mean_charges_e": {"La": 1.68, "Au": -0.96, "Ga": 0.25}, "mean_basin_volumes_Å3": {"La": 21.4, "Au": 24.8, "Ga": 18.5}}, "structure": {"cell": {"a": 4.626, "c": 9.668}, "sites": [["La", "2c", "1/3", "2/3", 0.25], ["Au", "4f", "1/3", "2/3", 0.5808], ["Ga", "2a", 0, 0, 0]], "relaxed_in": "r²SCAN", "starting_structure": "a calculated one from the Open Quantum Materials Database"}, "ground_state": {"method": "r²SCAN", "program": "our DFT code", "energy_above_hull_meV_per_atom": 99, "magnetic_order": "none"}, "run_times": {"this_property": ["Our DFT code, r²SCAN single point with Bader charges (8 atoms, 605 k-points): 39 s on 4 vCPUs (Intel Xeon)."]}}